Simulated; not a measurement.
{"formula": "Mg2GaBi", "space_group": "P4/mmm", "property": "orbital make-up of the electronic states", "method": {"name": "r²SCAN, with Löwdin's projections of the states", "program": "our DFT code", "known_error": "In our tests on 61 crystals, our DFT code and VASP agreed within 0.05 eV on a centre and 1 point on a share nine times in ten, but another choice of orbitals often changes a share by 10 to 60% of itself, and typically moves a centre by 0.1 eV, or by 0.3 for an early metal's d and 0.7 for a metal's p."}, "notes": ["Our DFT code projects the states on free atoms' orbitals, made orthogonal by Löwdin's method, and our own script averages over energy, so counts and shares are approximate.", "A shell's centre is the mean energy of the middle 80% of its filled states, over all its element's atoms, and its marks are the means around their 10% and 90% points. Its count includes its share of the bonds, so a formally empty shell has one too.", "Energies are from the Fermi level, and states are counted down to −17 eV. A shell may have gaps between its marks, so its centre is a mean and needn't be a level. Weight in a distant band can pull a mark far out, and the centre too.", "Densities of states are of both spins, and are converged to about 5%, except beside narrow peaks and in dips. Those at the Fermi level are averaged over about 0.1 eV, so beside a steep edge they take in its tail.", "The rest of the states lies in shells that aren't named, such as most elements' outer s, or in no orbital, as between the atoms. Most metals' empty p shells aren't projected on, so their neighbours' counts and shares take in part of that weight.", "These states are calculated without spin–orbit coupling, which would split Bi 6p."], "values": {"filled_shells": {"Ga 4s": {"electrons_per_atom": 1.8, "centre_eV": -5.67, "lower_mark_eV": -7.9, "upper_mark_eV": -1.5}, "Ga 4p": {"electrons_per_atom": 2.6, "centre_eV": -2.98, "lower_mark_eV": null, "upper_mark_eV": -0.6}, "Bi 6s": {"electrons_per_atom": 1.9, "centre_eV": -11.33, "lower_mark_eV": -12.2, "upper_mark_eV": -5.3}, "Bi 6p": {"electrons_per_atom": 4.0, "centre_eV": -3.32, "lower_mark_eV": -6.4, "upper_mark_eV": -1.1}}, "states_at_the_fermi_level_per_eV_per_atom": 0.3, "mean_states_per_eV_per_atom_in_ranges_from_the_fermi_level": {"−1.5 to 0 eV": 0.32, "−0.3 to 0 eV": 0.27, "0 to 0.3 eV": 0.34, "0 to 1.5 eV": 0.45}, "shares_at_the_fermi_level_percent": {"Ga 4p": 39, "Bi 6p": 16, "Ga 4s": 4, "Bi 6s": 4, "the rest": 37}, "states_at_the_fermi_level_per_eV_per_atom_of_its_element": {"Ga 4s": 0.051, "Ga 4p": 0.47, "Bi 6s": 0.046, "Bi 6p": 0.19}}, "structure": {"cell": {"a": 4.705, "c": 4.147}, "sites": [["Mg", "2e", 0, 0.5, 0.5], ["Ga", "1a", 0, 0, 0], ["Bi", "1c", 0.5, 0.5, 0]], "relaxed_in": "r²SCAN", "starting_structure": "a calculated one from the Alexandria database"}, "ground_state": {"method": "r²SCAN", "program": "our DFT code", "energy_above_hull_meV_per_atom": 181, "magnetic_order": "none"}, "notes_on_the_results": {"notes": ["Part of Ga 4p lies far down, among the s bands, which pull its lower mark down to −7.9 eV, so that isn't given as a value.", "Within 1.5 eV of the Fermi level the density of states, per eV and atom and averaged over about 0.1 eV, is highest (0.57) at +1.25 eV. Within 1.5 eV of the Fermi level it is lowest (0.27) at −0.20 eV."]}, "run_times": {"this_property": ["Our DFT code, r²SCAN single point with density of states (4 atoms, 576 k-points, 3,136-point k-mesh for the density of states): 21 s on 4 vCPUs (AMD EPYC)."]}}